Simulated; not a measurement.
{"formula": "C6H13Cl2Fe2NO11", "space_group": "Cc", "property": "surface energy and band edges", "of": {"face": "(1 1 -1)", "terminations": ["H, with O at 0.22 Å, Fe (out of FeH3) at 0.45 Å and O at 0.74 Å beneath it as cut", "3 H (out of FeH3), with O at 0.74 Å beneath it as cut"]}, "method": {"name": "r²SCAN+U+rVV10 (U = 2.5 eV on Fe) on a slab", "program": "dft"}, "notes": ["The cut isn't flat, but goes round some atoms.", "The cut breaks 1.9 Fe–O (2.04 to 2.13 Å) bonds per nm², besides 2.8 H···O (1.70 to 2.03 Å) hydrogen bonds, for the two new faces together.", "The slab's two sides differ, so its energy and stress are their means, and any pair of numbers is in the order of the terminations.", "With a U, the d or f electrons at a face may have several states, and no other was sought.", "The slab is bare and stoichiometric. A learned potential (PET-OMat) chose its cut.", "The remaining notes are on the crystal's structure and ground state.", "In our tests on oxides, the gap in r²SCAN with a U missed measured ones by 0.5 eV on average, and was about as often too wide as too narrow.", "r²SCAN+U+rVV10 can choose the wrong magnetic order, or give one to a crystal that really has none."], "caution": "Some of these results are doubtful; see the notes after them.", "structure": {"cell": {"a": 9.024, "b": 14.482, "c": 12.971, "beta": 113}, "sites": [["N", "4a", 0.0027, 0.1112, 0.0004], ["H", "4a", 0.0353, 0.2426, 0.9464], ["H", "4a", -0.0108, 0.0725, 0.9306], ["H", "4a", 0.072, 0.0583, 0.3749], ["H", "4a", 0.1231, 0.1113, 0.0513], ["H", "4a", 0.161, 0.4273, 0.5591], ["H", "4a", 0.1924, 0.323, 0.4045], ["H", "4a", 0.2424, 0.2194, 0.3548], ["H", "4a", 0.2796, 0.3262, 0.3034], ["H", "4a", 0.3285, 0.5516, 0.5856], ["H", "4a", 0.389, 0.4217, 0.8404], ["H", "4a", 0.4469, 0.2588, 0.5464], ["H", "4a", 0.4403, 0.4223, 0.5416], ["H", "4a", 0.3909, 0.4873, 0.6931], ["Fe", "4a", 0.0325, 0.2988, 0.6205], ["Fe", "4a", 0.4083, 0.0395, 0.8999], ["C", "4a", 0.0589, 0.4296, 0.7912], ["C", "4a", 0.1655, 0.1677, 0.7912], ["C", "4a", 0.2804, 0.2906, 0.3778], ["C", "4a", 0.2905, 0.1833, 0.7399], ["C", "4a", 0.3783, 0.0847, 0.2238], ["C", "4a", 0.4462, 0.2916, 0.4706], ["O", "4a", 0.0374, 0.2124, 0.7512], ["O", "4a", 0.0615, 0.3902, 0.5222], ["O", "4a", 0.098, 0.4788, 0.8774], ["O", "4a", 0.1526, 0.3908, 0.755], ["O", "4a", 0.202, 0.1101, 0.8698], ["O", "4a", 0.255, 0.2424, 0.6627], ["O", "4a", 0.2837, 0.0419, 0.2553], ["O", "4a", 0.3356, 0.4881, 0.6107], ["O", "4a", 0.3401, 0.1392, 0.1416], ["O", "4a", 0.4153, 0.1359, 0.7794], ["O", "4a", 0.4649, 0.4668, 0.8345], ["Cl", "4a", 0.344, 0.065, 0.5079], ["Cl", "4a", 0.3815, 0.307, 0.9923]], "relaxed_in": "r²SCAN+U+rVV10 (U = 2.5 eV on Fe)", "starting_structure": "a measured one from the Crystallography Open Database", "slab": {"atoms": 210, "thickness_A": 22.1, "surface_cell": {"a": 8.53, "b": 12.58, "gamma": 80.4}}}, "values": {"mean_surface_energy_J_per_m2": null, "ionisation_energy_eV": null, "electron_affinity_eV": null}, "ground_state": {"method": "r²SCAN+U+rVV10", "program": "dft", "energy_above_hull_meV_per_atom": 101, "magnetic_order": "ferrimagnetic"}, "notes_on_the_results": {"notes": ["As cut, the slab has an electric field inside, from a polar cut or from charge that passes between its sides, and it wasn't relaxed. Another termination of this face needn't have one. Such a field tilts a slab's levels, and makes its energy depend on its thickness. So its figures are unreliable, and none is given as a value.", "The remaining notes are on the crystal's structure and ground state.", "Its opposed Fe moments are equal, as in an antiferromagnet, and it counts as ferrimagnetic only because no symmetry relates their sites."], "on_the_method": {"known_error": "None applies, since it gives no value."}}, "run_times": {"this_property": ["The learned potential PET-OMat, first guess at the structure, which DFT may not use (70 atoms): 24 s on 4 vCPUs (AMD EPYC).", "The learned potential PET-OMat, screening and relaxations of candidate slabs, 10 runs: from 10 s (at most 96 atoms) to 16 min (at most 200 atoms, 1 face) on 16 vCPUs, summing to 64 min.", "r²SCAN+U+rVV10 single point, 18 runs (spin-polarised): from 51 s (70 atoms, 24 k-points) to 18 min (140 atoms, 24 k-points, cell with vacuum) on 16 vCPUs (AMD EPYC), summing to 2.1 h.", "r²SCAN+U+rVV10 single point, 4 runs (210 atoms, spin-polarised, cell with vacuum): from 17 min (35 k-points) to 43 min (24 k-points) on 32 vCPUs, summing to 1.9 h.", "r²SCAN+U+rVV10 relaxation in a fixed cell, 3 runs (140 atoms, spin-polarised, cell with vacuum): from 6.7 min (4 k-points, 21 steps) to 19 min (12 k-points, 14 steps) on 16 vCPUs (AMD EPYC), summing to 36 min.", "r²SCAN+U+rVV10 relaxation in a fixed cell (210 atoms, 12 k-points, spin-polarised, cell with vacuum, 12 steps): 32 min on 32 vCPUs (AMD EPYC).", "r²SCAN+U+rVV10 single point with band energies, 2 runs (spin-polarised): 29 s (70 atoms, 12 k-points, bands at 1 k-point) and 20 min (210 atoms, 24 k-points, bands at 14 k-points, cell with vacuum) on 16 vCPUs (AMD EPYC).", "HSE06 single point with band energies (70 atoms, 12 k-points, bands at 2 k-points, spin-polarised): 68 s on 32 vCPUs (AMD EPYC).", "Together these used 143 vCPU-hours.", "These runs were for 6 cuts of its faces together."]}}